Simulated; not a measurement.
{"formula": "Mg2CrPd9", "space_group": "P4/mmm", "property": "relaxed structure and formation energy", "method": {"name": "r²SCAN", "program": "dft", "known_error": "On magnetic metals in our tests, it missed measured formation enthalpies by 0.08 eV per atom and volumes by 2% on average. Its competing phases and elements may have used any of our builds. Put on one zero, their energies agreed within 0.13 meV per atom in nine of ten, but about one magnetic run in fifty ended in another state."}, "notes": ["A learned potential took the relaxation's first steps, and DFT finished it. No distortion of lower symmetry was looked for, except any that an order of spins or orbitals brings, so the crystal may be unstable against one.", "The hull is built from a list of measured and predicted phases of these elements, in the same method. Most of those were relaxed by a learned potential and then loosely by DFT, which in a few left the potential's cell as it was.", "In our tests the cohesive energies of 22 transition metals missed by 0.4 eV per atom on average, and a compound carries its elements' errors in proportion.", "The states at the Fermi level are averaged over about 0.1 eV.", "A label such as Pd1 counts that element's sites, in the structure's order.", "Our list of phases has no other structure of this formula, so none was compared.", "r²SCAN puts the magnetic metals Cr, Fe and Co too low in energy beside many of their compounds, so one that has been made can seem unstable, most of all where that element is among its competing phases. In our tests, the formation energies of CoSb, Co₂P, Zr₂Co, HfCo₂, FeGe, FeSi and Cr₃Si lay about 0.1 to 0.2 eV per atom above measured ones, but those of Pt's alloys with Cr or Fe (CrPt₃, FePt, FePt₃ and Fe₃Pt) lay about as far below.", "r²SCAN can give a metal moments that are too large, or that the real one lacks, and can choose the wrong order."], "structure": {"cell": {"a": 3.913, "c": 11.782}, "sites": [["Mg", "2g", 0, 0, 0.3336], ["Cr", "1a", 0, 0, 0], ["Pd", "1c", 0.5, 0.5, 0], ["Pd", "2e", 0, 0.5, 0.5], ["Pd", "2h", 0.5, 0.5, 0.3316], ["Pd", "4i", 0, 0.5, 0.1637]], "relaxed_in": "r²SCAN", "before_relaxation": {"source": "a calculated one from the Alexandria database", "space_group": "P4/mmm", "cell": {"a": 3.94, "c": 11.897}, "sites": [["Mg", "2g", 0, 0, 0.3332], ["Cr", "1a", 0, 0, 0], ["Pd", "1c", 0.5, 0.5, 0], ["Pd", "2e", 0, 0.5, 0.5], ["Pd", "2h", 0.5, 0.5, 0.3309], ["Pd", "4i", 0, 0.5, 0.1618]]}}, "values": {"formation_energy_eV_per_atom": -0.364, "energy_above_hull_meV_per_atom": 3, "cohesive_energy_eV_per_atom": 4.02, "band_gap_eV": 0.0, "states_at_fermi_level_per_eV_per_atom": 0.98, "unenhanced_sommerfeld_coefficient_mJ_per_K2_per_mol_of_atoms": 2.31, "density_g_per_cm3": 9.74, "volume_Å3_per_atom": 15.03, "magnetic_order": "antiferromagnetic", "kind_of_order_is_decided_in_this_method": true, "net_moment_μB_per_formula_unit": 0.0, "dimensions_of_bonding": 3, "is_polar": false, "nearest_neighbours_Å": {"Cr–Pd": 2.75, "Pd–Pd": 2.75, "Mg–Pd": 2.77}, "neighbours": {"Mg": "12 Pd (8 at 2.77 and 4 at 2.80 Å) [cuboctahedron]", "Cr": "12 Pd (8 at 2.75 and 4 at 2.77 Å) [cuboctahedron]", "Pd1": "8 Pd at 2.75 Å and 4 Cr at 2.77 Å [cuboctahedron]", "Pd2": "8 Pd (4 at 2.77 and 4 at 2.79 Å) and 4 Mg at 2.77 Å [cuboctahedron]", "Pd3": "4 Mg at 2.77 Å and 8 Pd (4 at 2.78 and 4 at 2.79 Å) [cuboctahedron]", "Pd4": "2 Cr at 2.75 Å, 8 Pd (2 at 2.75, 4 at 2.77 and 2 at 2.78 Å) and 2 Mg at 2.80 Å [cuboctahedron]"}, "shortest_distances_of_other_pairs_Å": {"Mg–Mg": 3.91, "Cr–Cr": 3.91, "Mg–Cr": 3.93}, "lowest_mixture_of_other_formulas": [{"formula": "MgPd3", "space_group": "I4/mmm", "share_of_atoms": 0.667, "formation_energy_eV_per_atom": -0.471, "structure_is_from": "the Materials Project"}, {"formula": "CrPd3", "space_group": "Pm-3m", "share_of_atoms": 0.333, "formation_energy_eV_per_atom": -0.161, "structure_is_from": "the Materials Project"}], "energy_above_that_mixture_meV_per_atom": 3}, "notes_on_the_results": {"notes": ["The formation energy is relative to hcp Mg, antiferromagnetic bcc Cr and fcc Pd (ferromagnetic in r²SCAN, unlike the real metal; the moments lower that metal by about 10 meV per Pd atom)."]}, "run_times": {"relaxation_and_ground_state": ["The learned potential PET-OMat, first guess at the structure, which DFT may not use (12 atoms): 13 s on 4 vCPUs (AMD EPYC).", "r²SCAN single point, 2 runs (12 atoms, spin-polarised): 15 s (50 k-points) and 25 s (256 k-points, light settings) on 4 vCPUs (AMD EPYC).", "r²SCAN single point, 7 runs (spin-polarised): from 13 s (12 atoms, 486 k-points) to 27 s (24 atoms, 243 k-points) on 16 vCPUs (AMD EPYC), summing to 2.3 min.", "r²SCAN relaxation, 3 runs (spin-polarised): from 15 s (12 atoms, 196 k-points, 5 steps) to 48 s (24 atoms, 243 k-points, 4 steps) on 16 vCPUs (AMD EPYC), summing to 86 s.", "r²SCAN single point with band energies (24 atoms, 243 k-points, bands at 65 k-points, spin-polarised): 68 s on 16 vCPUs (AMD EPYC).", "Together these used 81 vCPU-minutes."]}}